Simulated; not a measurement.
{"formula": "BaCuCrS3", "space_group": "Cmcm", "property": "relaxed structure and formation energy", "method": {"name": "r²SCAN", "program": "dft", "known_error": "On compounds other than oxides and halides in our tests, it missed measured formation enthalpies by 0.06 eV per atom and volumes by 1.6% on average. Its competing phases and elements may have used any of our builds. Put on one zero, their energies agreed within 0.13 meV per atom in nine of ten, but about one magnetic run in fifty ended in another state."}, "notes": ["A learned potential took the relaxation's first steps, and DFT finished it. No distortion of lower symmetry was looked for, except any that an order of spins or orbitals brings, so the crystal may be unstable against one.", "The hull is built from a list of measured and predicted phases of these elements, in the same method. Most of those were relaxed by a learned potential and then loosely by DFT, which in a few left the potential's cell as it was.", "In our tests the cohesive energies of 22 transition metals missed by 0.4 eV per atom on average, and a compound carries its elements' errors in proportion.", "A label such as S1 counts that element's sites, in the structure's order.", "The formation energy is relative to bcc Ba, fcc Cu, antiferromagnetic bcc Cr and orthorhombic S₈.", "Our list of phases has no other structure of this formula, so none was compared.", "r²SCAN can choose the wrong magnetic order, or give one to a crystal that really has none."], "caution": "Some of these results are doubtful; see the notes after them.", "values": {"formation_energy_eV_per_atom": -1.311, "energy_above_hull_meV_per_atom": 21, "cohesive_energy_eV_per_atom": 4.36, "band_gap_eV": 0.26, "gap_is_direct": false, "least_direct_gap_eV": 0.57, "density_g_per_cm3": 4.82, "volume_Å3_per_atom": 20.05, "magnetic_order": "ferromagnetic", "kind_of_order_is_decided_in_this_method": true, "net_moment_μB_per_formula_unit": 3.0, "dimensions_of_bonding": 3, "is_polar": false, "nearest_neighbours_Å": {"Cu–S": 2.27, "Cr–S": 2.52, "Ba–S": 3.12}, "neighbours": {"Ba": "8 S (2 at 3.12, 4 at 3.24 and 2 at 3.28 Å)", "Cu": "4 S (2 at 2.27 and 2 at 2.28 Å) [CuS₄ tetrahedron, angles 106 to 119°]", "Cr": "6 S at 2.52 Å [CrS₆ octahedron, angles 81 to 99°]", "S1": "2 Cu at 2.28 Å (114° apart), 2 Cr at 2.52 Å and 2 Ba at 3.12 Å", "S2": "1 Cu at 2.27 Å, 2 Cr at 2.52 Å and 3 Ba (2 at 3.24 and 1 at 3.28 Å)"}, "shortest_distances_of_other_pairs_Å": {"Cu–Cr": 3.09, "Ba–Cu": 3.47, "Ba–Ba": 3.82, "Cu–Cu": 3.82, "Cr–Cr": 3.82}, "lowest_mixture_of_other_formulas": [{"formula": "BaCr2S4", "space_group": "Pmmn", "share_of_atoms": 0.583, "formation_energy_eV_per_atom": -1.477, "structure_is_by_analogy": true}, {"formula": "BaCu2S2", "space_group": "P2_1/c", "share_of_atoms": 0.417, "formation_energy_eV_per_atom": -1.13, "structure_is_from": "our own calculations"}], "energy_above_that_mixture_meV_per_atom": 21}, "structure": {"cell": {"a": 3.823, "b": 13.205, "c": 9.531}, "sites": [["Ba", "4c", 0, 0.2518, 0.25], ["Cu", "4c", 0, 0.5327, 0.25], ["Cr", "4a", 0, 0, 0], ["S", "4c", 0, 0.9387, 0.25], ["S", "8f", 0, 0.3799, 0.5446]], "relaxed_in": "r²SCAN", "before_relaxation": {"source": "a calculated one from the Alexandria database", "space_group": "Cmcm", "cell": {"a": 3.849, "b": 13.259, "c": 9.524}, "sites": [["Ba", "4c", 0, 0.2494, 0.25], ["Cu", "4c", 0, 0.5307, 0.25], ["Cr", "4a", 0, 0, 0], ["S", "4c", 0, 0.9369, 0.25], ["S", "8f", 0, 0.381, 0.5433]]}}, "notes_on_the_results": {"notes": ["Through its 8 S, Ba shares faces with 2 Ba, edges with 4 Ba, 3 Cu and 6 Cr, and corners with 4 Cu and 4 Cr. Through its 4 S, Cu shares edges with 3 Ba and 4 Cr, and corners with 4 Ba and 2 Cu (Cu–S–Cu 114°). Through its 6 S, Cr shares edges with 6 Ba, 4 Cu and 2 Cr, and corners with 4 Ba and 2 Cr (Cr–S–Cr 142°).", "The BaCu₂S₂ in the mixture lies 10 meV per atom below a measured form, which is in space group Pnma (COD 1521193).", "The band gap is indirect, from Γ to a point near k = (0.46, 1, 0). Both edges of the gap belong to the majority spin. The least direct gap within one spin lies at Γ. Here k is in the reciprocal axes of the conventional cell.", "Calculated moments can open a gap as narrow as this crystal's in one that is really a metal, as r²SCAN's do in TaSe₂, though a real gap may also be wider."]}, "run_times": {"relaxation_and_ground_state": ["The learned potential PET-OMat, first guess at the structure, which DFT may not use (12 atoms): 12 s on 4 vCPUs (AMD EPYC).", "r²SCAN single point, 5 runs (12 atoms): from 11 s (96 k-points, light settings) to 31 s (160 k-points, spin-polarised) on 4 vCPUs (AMD EPYC), summing to 92 s.", "r²SCAN single point, 9 runs (spin-polarised): from 12 s to 22 s (both of those: 24 atoms, 48 k-points, light settings) on 16 vCPUs (AMD EPYC), summing to 2.4 min.", "r²SCAN relaxation (12 atoms, 96 k-points, spin-polarised, 5 steps): 15 s on 16 vCPUs (AMD EPYC).", "r²SCAN single point with band energies, 2 runs (12 atoms, 160 k-points, spin-polarised): 14 s (bands at 11 k-points) and 23 s (bands at 119 k-points) on 16 vCPUs (AMD EPYC).", "Together these used 59 vCPU-minutes."]}}